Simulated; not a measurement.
{"formula": "Ca6TaO8", "space_group": "Fm-3m", "property": "electric field gradients and quadrupole couplings", "method": {"name": "r²SCAN", "program": "dft", "known_error": "In our tests on 74 crystals, none a known magnet or with a U, 83 quadrupole couplings lay typically 10% from the measured ones, but small ones can be far off, and in four salts with nearly degenerate d orbitals Fe's Mössbauer splittings were mostly 1.6 to 3 times too large."}, "notes": ["The gradients are for atoms at rest. Vzz is the tensor's principal value of largest size. A coupling is the size of eQVzz/h, for the isotope's tabulated quadrupole moment Q (Stone, IAEA, INDC(NDS)-0833, 2021). A site's number counts its element's sites in the structure's order.", "Spin–orbit coupling is left out, which can move the gradients at and beside Ta. In our tests it moved some heavy elements' by next to nothing, and Bi's in Bi₂Se₃ by over half.", "The gradients are those of the magnetic state, whose order, uneven filling of the orbitals or slight distortion can give a site a gradient or an asymmetry that the structure's symmetry forbids. Where it makes a site's atoms differ, the largest is given. An NQR line leaves out the hyperfine field of that order, which would split it.", "The remaining notes are on the crystal's structure and ground state.", "Without a U, r²SCAN can turn an insulating oxide or halide with moments into a metal.", "r²SCAN can give a metal moments that are too large, or that the real one lacks, and can choose the wrong order."], "caution": "Some of these results are doubtful; see the notes after them.", "values": {"sites": {"Ca": {"Vzz_1e21_V_per_m2": 2.75, "asymmetry": 0.19, "isotope": "43Ca", "quadrupole_coupling_size_MHz": 2.72, "highest_NQR_line_MHz": 0.58}, "Ta": {"Vzz_1e21_V_per_m2": 0.0}, "O1": {"Vzz_1e21_V_per_m2": 0.0}, "O2": {"Vzz_1e21_V_per_m2": 0.86, "asymmetry": 0.0, "Vzz_axis": "along ⟨100⟩ (towards a neighbouring Ta)", "isotope": "17O", "quadrupole_coupling_size_MHz": 0.53, "highest_NQR_line_MHz": 0.159}}}, "structure": {"cell": {"a": 9.482}, "sites": [["Ca", "24d", 0, 0.25, 0.25], ["Ta", "4a", 0, 0, 0], ["O", "8c", 0.25, 0.25, 0.25], ["O", "24e", 0.2162, 0, 0]], "relaxed_in": "r²SCAN", "starting_structure": "a calculated one from the Alexandria database"}, "ground_state": {"method": "r²SCAN", "program": "dft", "energy_above_hull_meV_per_atom": 77, "magnetic_order": "ferromagnetic", "kind_of_order_is_decided_in_this_method": false}, "notes_on_the_results": {"notes": ["By Löwdin's projections, O2's p orbital along the axis of Vzz holds 1.66 electrons, and the two across it 1.68 each on average. These counts move charge from anions to cations, so they compare only between sites with like neighbours, and to about 0.03 electron. In our tests an imbalance of under 0.2 electron followed the gradient poorly.", "At Ca, a coarser mesh of k-points may change the gradient by up to a quarter, or by 0.04 × 10²¹ V/m² where it is small.", "The remaining notes are on the crystal's structure and ground state.", "The magnetic order is undecided, since the lowest states are too close to rank with confidence.", "The ground state's Fermi level lies about 0.4 eV above a gap of about 4.5 eV, with 1 electron between them for every 15 atoms."]}, "run_times": {"this_property": ["r²SCAN single point with electric field gradients (15 atoms, 1,024 k-points, spin-polarised): 18 s on 16 vCPUs (AMD EPYC).", "r²SCAN single point with electric field gradients (15 atoms, 432 k-points, spin-polarised): 28 s on 4 vCPUs (Intel Xeon).", "r²SCAN single point (15 atoms, 432 k-points, spin-polarised): 32 s on 4 vCPUs (Intel Xeon).", "Together these used 8.8 vCPU-minutes."]}}